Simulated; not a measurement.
{"formula": "Cs3Tl3CdCl8", "space_group": "R-3m", "property": "band gap", "method": {"name": "HSE06, without phonons or spin–orbit coupling, but for the values that name the coupling", "program": "dft", "known_error": "In our tests on ten halides of Tl or Pb, HSE06 without spin–orbit coupling missed the measured gap by 0.3 eV on average, either way."}, "notes": ["The change that spin–orbit coupling makes to the gap is from HSE06 made self-consistent with it.", "In our tests on five halides of Tl or Pb, HSE06's gap with the coupling was 0.4 to 1.0 eV narrower than the measured one.", "Coordinates of k are in the reciprocal axes of the conventional cell."], "values": {"band_gap_eV": 4.6, "gap_type": "direct", "valence_top_at": "zone-boundary point k = (0, 0, 1.5)", "conduction_bottom_at": "zone-boundary point k = (0, 0, 1.5)", "least_direct_gap_eV": 4.6, "band_gap_with_spin_orbit_eV": 4.35, "least_direct_gap_with_spin_orbit_eV": 4.35}, "structure": {"cell": {"a": 9.483, "c": 21.448}, "sites": [["Cs", "9d", 0.5, 0, 0.5], ["Tl", "9e", 0.5, 0, 0], ["Cd", "3b", 0, 0, 0.5], ["Cl", "6c", 0, 0, 0.2583], ["Cl", "18h", 0.1321, 0.8679, 0.5726]], "relaxed_in": "r²SCAN+rVV10", "starting_structure": "a calculated one from the Alexandria database"}, "ground_state": {"method": "r²SCAN+rVV10", "program": "dft", "energy_above_hull_meV_per_atom": 69, "band_gap_eV": 3.99, "band_gap_with_spin_orbit_eV": 3.72, "magnetic_order": "none"}, "run_times": {"this_property": ["HSE06 single point with band energies, 2 runs (15 atoms, bands at 1 k-point): 16 s (9 k-points) and 17 s (2×2×2 k-mesh) on 16 vCPUs (Intel Xeon).", "HSE06+SOC single point with band energies (15 atoms, 9 k-points, bands at 1 k-point): 56 s on 32 vCPUs (Intel Xeon).", "Together these used 39 vCPU-minutes."]}}